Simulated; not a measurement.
{"formula": "Nb4VNi4P4", "space_group": "I4/m", "property": "optical response and colour of a metal", "method": {"name": "r²SCAN", "program": "dft", "known_error": "In our tests on 21 metals, its reflectance near 633 nm missed the measured one by 4 percentage points in the median, but by 19 to 28 in copper, TiN and AuAl₂, and in an earlier test by 38 in VN."}, "notes": ["The spectrum is that of independent particles, without local fields or spin–orbit coupling. The free electrons' damping isn't calculated, but taken as 0.1 eV. The transitions between bands are smeared by 0.1 eV, and their lifetimes, which would smooth peaks and dips, are left out.", "A reflectance is a flat surface's at normal incidence, and the colour is that of its mirror reflection in daylight. They and ε are means over polarisations. The film is free-standing and has that mean ε, and the sunlight is AM1.5G. The sphere is far smaller than the wavelength, and a value for a range is a mean over photon energy.", "The lowest plasmon is taken as the first energy at which ε₁ rises through zero with an ε₂ under 2, or under 5 if that zero is sharp. The strongest peak of energy loss can lie far higher. Over 8 eV ε₁ often grazes zero, so the plasmon can be many eV wide, and another zero could have counted. Its energy hasn't been tested against measurement."], "values": {"unscreened_plasma_energy_of_free_electrons_eV": 2.45, "least_unscreened_plasma_energy_over_polarisations_eV": 2.38, "polarisation_of_plasmon_and_onset": "none, as they are those of the mean ε", "lowest_plasmon_eV": 21.81, "interband_onset_eV": null, "reflectance_percent": {"450 nm": 49, "550 nm": 51, "633 nm": 52, "650 nm": 53}, "permittivity_at_633_nm": {"ε1": 4.1, "ε2": 22}, "interband_ε2": {"0.5 eV": 60, "0.75 eV": 50, "1 eV": 44, "1.25 eV": 33, "1.5 eV": 28, "2 eV": 21, "3 eV": 16, "5 eV": 11}, "colour_CIELAB": {"L*": 77, "a*": 1, "b*": 2, "C*": 2}, "sunlight_absorbed_by_an_opaque_piece_percent": 44, "daylight_through_a_10_nm_film_percent": 22, "width_of_hyperbolic_range_eV": 0.0, "absorption_of_a_small_sphere_in_water_um2_per_um3": {"400 to 700 nm": 12, "700 to 1350 nm": 4.4}, "mean_interband_ε2_from_800_to_2500_nm": 42}, "structure": {"cell": {"a": 9.793, "c": 3.514}, "sites": [["Nb", "8h", 0.308, 0.3725, 0], ["V", "2a", 0, 0, 0], ["Ni", "8h", 0.1098, 0.5851, 0], ["P", "8h", 0.0557, 0.2569, 0]], "relaxed_in": "r²SCAN", "starting_structure": "a calculated one, made by putting other elements into a structure from the Materials Project or the Crystallography Open Database and relaxing it with the learned potential PET-OMat"}, "ground_state": {"method": "r²SCAN", "program": "dft", "energy_above_hull_meV_per_atom": 0, "magnetic_order": "none"}, "notes_on_the_results": {"notes": ["The free electrons' plasma energy is 2.45 eV (2.4 across c and 2.6 along c). The mean ε₁ first rises through zero at 0.34 eV, but with an ε₂ of 82 that is too damped to count as a plasmon. The lowest zero that is sharp, or has little loss, is the plasmon at 21.81 eV.", "The mean ε₂ of the transitions between bands is already over 1 at 0.3 eV, the lowest energy that is looked at, so no onset is given. A clear window, in which it stays under 1 just above the plasmon, is looked for only where the plasmon lies under 5 eV.", "At 633 nm, depending on the polarisation, it reflects 51% across c and 54% along c, a contrast of 3 points.", "The absorption of a small sphere of it in water has no strong, clear peak between 0.5 and 5 eV, but rises to 43 μm² per μm³ by 5 eV. The sphere's plasmon needs ε₁ near −3.5 and a small ε₂.", "From 3.73 eV to 4.80 eV, ε₁ is negative for one polarisation and positive for another, and that is the widest of several such stretches. But to count as hyperbolic it has to be larger in size than ε₂ in both, and no such range is 0.05 eV wide. Within that stretch it comes nearest at 4.00 eV, where ε is −2.3 + 13i across c and 2.7 + 13i along c."]}, "run_times": {"this_property": ["r²SCAN single point with independent-particle optics (13 atoms, 375 k-points, 178 bands, k·p interpolation between the k-points): 2.3 min on 4 vCPUs (AMD EPYC)."]}}